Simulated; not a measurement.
{"series": "Adsorption of EtSH on α-Al₂O₃(0001), beyond DFT", "what_changes": "how the surface is ended", "about": "These values are gathered from the members' own records, and the series may have further members that aren't given here. A pair of members is compared in the methods that have both. The methods disagree on it if two put it in opposite orders, each by more than any stated margin, and it's otherwise too close to tell if one is within that margin. Signs are counted likewise. A percentage is null where the mean size is within the margin. Agreement between methods doesn't show that they're right.", "quantities": [{"quantity": "adsorption energy, in eV", "methods_and_checks": ["Plane-wave PAW DFT, with one adsorbate in a periodic slab's cell. A learned potential proposed the poses, r²SCAN+rVV10 relaxed the best, and the other functionals took its lowest structure, which they relaxed again on metals and left as it was elsewhere, so another form may be lower in them. Each value is for the lowest structure found in which the adsorbate stays whole, counted from the clean slab and the free adsorbate, and is negative for binding. A member that reacted in every start, or in effect in its lowest structure, is missing. Reactions weren't searched for and no barrier was calculated, so a member with no remark on a lower product may be only metastable too. Members can also differ in their cell, as each one's coverage shows, and unlike surfaces in their slab's thickness and in how fully they're ended. The methods beyond DFT are single points on r²SCAN+rVV10's structures. The RPA takes the whole slab and PBEsol's orbitals, and rSE adds renormalised single excitations. A CCSD(T)-corrected value is RPA+rSE's on the slab, or failing that r²SCAN+rVV10's, plus CCSD(T)'s difference from it on a capped cluster."], "members": [{"member": "bare α-Al₂O₃(0001)", "note": "0.7 per nm²; S bonded to the surface's Al at 2.42 Å; in r²SCAN+rVV10 its class is unchecked against measurements; in RPA+rSE its class passed our check against measurements", "RPA+rSE": -1.36, "RPA": -1.19, "r²SCAN+rVV10": -1.42, "rev-vdW-DF2": -1.29, "RPBE-D3": -1.34, "HSE06-D3": -1.54, "ωB97M-V": -1.39}, {"member": "fluorinated α-Al₂O₃(0001), with 15.3 bridging F per nm²", "note": "0.7 per nm²; no bond to the surface; in r²SCAN+rVV10 its class is unchecked against measurements; in RPA+rSE its class is unchecked against measurements", "RPA+rSE": -0.24, "RPA": -0.18, "r²SCAN+rVV10": -0.28, "rev-vdW-DF2": -0.25, "RPBE-D3": -0.3, "HSE06-D3": -0.35, "ωB97M-V": -0.3}, {"member": "hydroxylated α-Al₂O₃(0001), with 15.3 bridging OH per nm²", "note": "0.7 per nm²; hydrogen-bonded; in r²SCAN+rVV10 its class is unchecked against measurements; in RPA+rSE its class is unchecked against measurements", "RPA+rSE": -0.51, "RPA": -0.35, "r²SCAN+rVV10": -0.58, "rev-vdW-DF2": -0.53, "RPBE-D3": -0.6, "HSE06-D3": -0.66, "ωB97M-V": -0.55}], "agreement": {"margin": 0.05, "all methods": {"on_each_member's_sign": {"agree": 3, "disagree": 0}, "on_each_pair's_order": {"agree": 3, "disagree": 0}}, "RPA against RPA+rSE": {"on_each_member's_sign": {"agree": 3, "disagree": 0}, "on_each_pair's_order": {"agree": 3, "disagree": 0}, "mean_difference": 0.13, "mean_absolute_difference_as_percent_of_the_mean_size": 18.5, "mean_absolute_difference_in_changes_between_members_as_percent_of_their_mean_size": 9.8}, "r²SCAN+rVV10 against RPA+rSE": {"on_each_member's_sign": {"agree": 3, "disagree": 0}, "on_each_pair's_order": {"agree": 3, "disagree": 0}, "mean_difference": -0.0567, "mean_absolute_difference_as_percent_of_the_mean_size": 8.1, "mean_absolute_difference_in_changes_between_members_as_percent_of_their_mean_size": 2.7}, "rev-vdW-DF2 against RPA+rSE": {"on_each_member's_sign": {"agree": 3, "disagree": 0}, "on_each_pair's_order": {"agree": 3, "disagree": 0}, "mean_difference": 0.0133, "mean_absolute_difference_as_percent_of_the_mean_size": 4.7, "mean_absolute_difference_in_changes_between_members_as_percent_of_their_mean_size": 8.0}, "RPBE-D3 against RPA+rSE": {"on_each_member's_sign": {"agree": 3, "disagree": 0}, "on_each_pair's_order": {"agree": 3, "disagree": 0}, "mean_difference": -0.0433, "mean_absolute_difference_as_percent_of_the_mean_size": 8.1, "mean_absolute_difference_in_changes_between_members_as_percent_of_their_mean_size": 9.8}, "HSE06-D3 against RPA+rSE": {"on_each_member's_sign": {"agree": 3, "disagree": 0}, "on_each_pair's_order": {"agree": 3, "disagree": 0}, "mean_difference": -0.147, "mean_absolute_difference_as_percent_of_the_mean_size": 20.9, "mean_absolute_difference_in_changes_between_members_as_percent_of_their_mean_size": 6.2}, "ωB97M-V against RPA+rSE": {"on_each_member's_sign": {"agree": 3, "disagree": 0}, "on_each_pair's_order": {"agree": 3, "disagree": 0}, "mean_difference": -0.0433, "mean_absolute_difference_as_percent_of_the_mean_size": 6.2, "mean_absolute_difference_in_changes_between_members_as_percent_of_their_mean_size": 2.7}}}]}